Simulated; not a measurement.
{"formula": "CaMg8Ni4", "space_group": "I4/mmm", "property": "orbital make-up of the electronic states", "method": {"name": "r²SCAN, with Löwdin's projections of the states", "program": "our DFT code", "known_error": "In our tests on 61 crystals, our DFT code and VASP agreed within 0.05 eV on a centre and 1 point on a share nine times in ten, but another choice of orbitals often changes a share by 10 to 60% of itself, and typically moves a centre by 0.1 eV, or by 0.3 for an early metal's d and 0.7 for a metal's p."}, "notes": ["Our DFT code projects the states on free atoms' orbitals, made orthogonal by Löwdin's method, and our own script averages over energy, so counts and shares are approximate.", "A shell's centre is the mean energy of the middle 80% of its filled states, over all its element's atoms, and its marks are the means around their 10% and 90% points. Its count includes its share of the bonds, so a formally empty shell has one too.", "Energies are from the Fermi level, and states are counted down to −12 eV. A shell may have gaps between its marks, so its centre is a mean and needn't be a level. Weight in a distant band can pull a mark far out, and the centre too.", "Densities of states are of both spins, and are converged to about 5%, except beside narrow peaks and in dips. Those at the Fermi level are averaged over about 0.1 eV, so beside a steep edge they take in its tail.", "The empty d shell of Ca is projected on for the shares, and not for the counts.", "The d shell of Ca is wide enough to take in part of the neighbours' states, so its weight at the Fermi level can be too high."], "caution": "Some of these results are doubtful; see the notes after them.", "structure": {"cell": {"a": 9.221, "c": 5.389}, "sites": [["Ca", "2a", 0, 0, 0], ["Mg", "8i", 0.3347, 0, 0], ["Mg", "8j", 0.2766, 0.5, 0], ["Ni", "8f", 0.25, 0.25, 0.25]], "relaxed_in": "r²SCAN", "starting_structure": "a calculated one from the Alexandria database"}, "values": {"filled_shells": {"Ni 3d": {"electrons_per_atom": 9.1, "centre_eV": -1.45, "lower_mark_eV": -2.3, "upper_mark_eV": -0.7}}, "states_at_the_fermi_level_per_eV_per_atom": 0.46, "mean_states_per_eV_per_atom_in_ranges_from_the_fermi_level": {"−1.5 to 0 eV": 1.35, "−0.3 to 0 eV": 0.5, "0 to 0.3 eV": 0.45, "0 to 1.5 eV": 0.43}, "shares_at_the_fermi_level_percent": {"Ni 3d": 30, "Ca 3d": 11, "the rest": 59}, "states_at_the_fermi_level_per_eV_per_atom_of_its_element": {"Ca 3d": 0.67, "Ni 3d": 0.44}}, "ground_state": {"method": "r²SCAN", "program": "our DFT code", "energy_above_hull_meV_per_atom": 57, "magnetic_order": "none"}, "notes_on_the_results": {"notes": ["Within 1.5 eV of the Fermi level the density of states, per eV and atom and averaged over about 0.1 eV, is highest (3.31) at −1.40 eV. It stays above half of that from −1.63 to −1.18 eV, which reaches beyond those 1.5 eV. Within 1.5 eV of the Fermi level it is lowest (0.29) at the upper end of that range.", "The rest of the states lies in shells that aren't named, such as most elements' outer s, or in no orbital, as between the atoms. At the Fermi level it is so large that the named shells are a poor description. Most metals' empty p shells aren't projected on, so their neighbours' counts and shares take in part of that weight."]}, "run_times": {"this_property": ["Our DFT code, r²SCAN single point with density of states, 2 runs (13 atoms, 8×8×8 k-mesh, 14×14×14 k-mesh for the density of states): 20 to 45 s each on 16 vCPUs.", "Of these, the runs added for the analysis of the shells (methods run: r²SCAN) used 12 vCPU-minutes.", "Of these, the runs added for the analysis of the Fermi level (methods run: r²SCAN) used 5.3 vCPU-minutes.", "A calculation may also rest on runs that weren't added for it."]}}